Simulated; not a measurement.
{"series": "Ge adatoms on Si(100), with different endings", "what_changes": "the surface's ending", "about": "These values are gathered from the members' own records, and the series may have further members that aren't given here. A pair of members is compared in the methods that have both. The methods disagree on it if two put it in opposite orders, each by more than any stated margin, and it's otherwise too close to tell if one is within that margin. Signs are counted likewise. A percentage is null where the mean size is within the margin. Agreement between methods doesn't show that they're right.", "quantities": [{"quantity": "adsorption energy, in eV", "methods_and_checks": ["Plane-wave PAW in the DFT code. Sites and paths were searched on a learned potential that was corrected to each member's first method, and were converged in every semilocal one, while any hybrid's values are single points. An adsorption energy is from the clean slab and the free atom, and is negative where the atom binds. Against 26 measured adsorption energies of metal atoms, nearly all on metals, r²SCAN+rVV10's median error is 26% (0.53 eV; always guessing the measured median gives 15%), and it binds too strongly in 21. That misses our mark of 10%."], "members": [{"member": "Si(100)-(2×1), with one Cl on each dimer atom", "note": "Its own record lists a doubt, and the adatom is only metastable on the surface. A rearranged structure has an adsorption energy of -2.36 eV in r²SCAN+rVV10.", "r²SCAN+rVV10": -1.721, "rev-vdW-DF2": -1.787, "PBEsol": -2.309, "HSE06+D3(BJ)": -1.722}, {"member": "Si(100)-(2×1), with one H on each dimer atom", "note": "Its own record lists a doubt. The search's lowest site opens no bond of the surface's caps. A separate start, with the atom inside one of the surface's bonds to H, ended with one Si–H bond open, 0.31 eV higher in r²SCAN+rVV10. That is only a local minimum, and other such structures, which can be far lower, weren't sought.", "r²SCAN+rVV10": -2.548, "rev-vdW-DF2": -2.548, "PBEsol": -2.709, "HSE06+D3(BJ)": -2.631}, {"member": "Si(100)-(2×1), with one OH and one H on each dimer, and every OH on the same side of the row", "note": "Its own record lists a doubt, and the adatom is only metastable on the surface. A rearranged structure has an adsorption energy of -3.48 eV in r²SCAN+rVV10. Its lowest site has opened a bond of the surface's caps.", "r²SCAN+rVV10": -2.777, "rev-vdW-DF2": -2.797, "PBEsol": -2.898, "HSE06+D3(BJ)": -2.729}, {"member": "bare Si(100), with buckled dimers (p(2×2))", "note": "Its own record lists a doubt.", "r²SCAN+rVV10": -3.858, "rev-vdW-DF2": -3.624, "PBEsol": -3.937, "HSE06+D3(BJ)": -3.73}], "agreement": {"margin": 0.02, "all methods": {"on_each_member's_sign": {"agree": 4, "disagree": 0}, "on_each_pair's_order": {"agree": 6, "disagree": 0}}, "rev-vdW-DF2 against r²SCAN+rVV10": {"on_each_member's_sign": {"agree": 4, "disagree": 0}, "on_each_pair's_order": {"agree": 6, "disagree": 0}, "mean_difference": 0.037, "mean_absolute_difference_as_percent_of_the_mean_size": 2.9, "mean_absolute_difference_in_changes_between_members_as_percent_of_their_mean_size": 13.9}, "PBEsol against r²SCAN+rVV10": {"on_each_member's_sign": {"agree": 4, "disagree": 0}, "on_each_pair's_order": {"agree": 6, "disagree": 0}, "mean_difference": -0.237, "mean_absolute_difference_as_percent_of_the_mean_size": 8.7, "mean_absolute_difference_in_changes_between_members_as_percent_of_their_mean_size": 23.6}, "HSE06+D3(BJ) against r²SCAN+rVV10": {"on_each_member's_sign": {"agree": 4, "disagree": 0}, "on_each_pair's_order": {"agree": 6, "disagree": 0}, "mean_difference": 0.023, "mean_absolute_difference_as_percent_of_the_mean_size": 2.4, "mean_absolute_difference_in_changes_between_members_as_percent_of_their_mean_size": 10.3}}}, {"quantity": "barrier for hopping, in the easiest direction, in eV", "methods_and_checks": ["Plane-wave PAW in the DFT code. Sites and paths were searched on a learned potential that was corrected to each member's first method, and were converged in every semilocal one, while any hybrid's values are single points. A barrier for hopping is the highest saddle on the lowest route that was found from the adatom's lowest site to a copy of it, less that site's energy. On flat faces, mostly of metals, r²SCAN+rVV10's barriers have a median error of 26% against 87 measurements, which misses our mark of 20%. Only 9 of them weren't on metals."], "members": [{"member": "Si(100)-(2×1), with one H on each dimer atom", "note": "Its own record lists a doubt. The search's lowest site opens no bond of the surface's caps. A separate start, with the atom inside one of the surface's bonds to H, ended with one Si–H bond open, 0.31 eV higher in r²SCAN+rVV10. That is only a local minimum, and other such structures, which can be far lower, weren't sought.", "r²SCAN+rVV10": 1.155, "rev-vdW-DF2": 1.097, "PBEsol": 0.914, "HSE06": 1.192}, {"member": "bare Si(100), with buckled dimers (p(2×2))", "note": "Its own record lists a doubt.", "r²SCAN+rVV10": 0.669, "rev-vdW-DF2": 0.489, "PBEsol": 0.423, "HSE06": 0.603}], "agreement": {"margin": 0.02, "all methods": {"on_each_member's_sign": {"agree": 2, "disagree": 0}, "on_each_pair's_order": {"agree": 1, "disagree": 0}}, "rev-vdW-DF2 against r²SCAN+rVV10": {"on_each_member's_sign": {"agree": 2, "disagree": 0}, "on_each_pair's_order": {"agree": 1, "disagree": 0}, "mean_difference": -0.119, "mean_absolute_difference_as_percent_of_the_mean_size": 13.0, "mean_absolute_difference_in_changes_between_members_as_percent_of_their_mean_size": 25.1}, "PBEsol against r²SCAN+rVV10": {"on_each_member's_sign": {"agree": 2, "disagree": 0}, "on_each_pair's_order": {"agree": 1, "disagree": 0}, "mean_difference": -0.244, "mean_absolute_difference_as_percent_of_the_mean_size": 26.7, "mean_absolute_difference_in_changes_between_members_as_percent_of_their_mean_size": 1.0}, "HSE06 against r²SCAN+rVV10": {"on_each_member's_sign": {"agree": 2, "disagree": 0}, "on_each_pair's_order": {"agree": 1, "disagree": 0}, "mean_difference": -0.0145, "mean_absolute_difference_as_percent_of_the_mean_size": 5.6, "mean_absolute_difference_in_changes_between_members_as_percent_of_their_mean_size": 21.2}}}, {"quantity": "barrier for hopping, in any other direction, in eV", "methods_and_checks": ["Plane-wave PAW in the DFT code. Sites and paths were searched on a learned potential that was corrected to each member's first method, and were converged in every semilocal one, while any hybrid's values are single points. A barrier for hopping is the highest saddle on the lowest route that was found from the adatom's lowest site to a copy of it, less that site's energy. On flat faces, mostly of metals, r²SCAN+rVV10's barriers have a median error of 26% against 87 measurements, which misses our mark of 20%. Only 9 of them weren't on metals."], "members": [{"member": "Si(100)-(2×1), with one H on each dimer atom", "note": "Its own record lists a doubt. The search's lowest site opens no bond of the surface's caps. A separate start, with the atom inside one of the surface's bonds to H, ended with one Si–H bond open, 0.31 eV higher in r²SCAN+rVV10. That is only a local minimum, and other such structures, which can be far lower, weren't sought.", "r²SCAN+rVV10": 1.299, "rev-vdW-DF2": 1.235, "PBEsol": 0.985, "HSE06": 1.379}, {"member": "bare Si(100), with buckled dimers (p(2×2))", "note": "Its own record lists a doubt.", "r²SCAN+rVV10": 0.94, "rev-vdW-DF2": 0.845, "PBEsol": 0.916, "HSE06": 0.966}], "agreement": {"margin": 0.02, "all methods": {"on_each_member's_sign": {"agree": 2, "disagree": 0}, "on_each_pair's_order": {"agree": 1, "disagree": 0}}, "rev-vdW-DF2 against r²SCAN+rVV10": {"on_each_member's_sign": {"agree": 2, "disagree": 0}, "on_each_pair's_order": {"agree": 1, "disagree": 0}, "mean_difference": -0.0795, "mean_absolute_difference_as_percent_of_the_mean_size": 7.1, "mean_absolute_difference_in_changes_between_members_as_percent_of_their_mean_size": 8.6}, "PBEsol against r²SCAN+rVV10": {"on_each_member's_sign": {"agree": 2, "disagree": 0}, "on_each_pair's_order": {"agree": 1, "disagree": 0}, "mean_difference": -0.169, "mean_absolute_difference_as_percent_of_the_mean_size": 15.1, "mean_absolute_difference_in_changes_between_members_as_percent_of_their_mean_size": 80.8}, "HSE06 against r²SCAN+rVV10": {"on_each_member's_sign": {"agree": 2, "disagree": 0}, "on_each_pair's_order": {"agree": 1, "disagree": 0}, "mean_difference": 0.053, "mean_absolute_difference_as_percent_of_the_mean_size": 4.7, "mean_absolute_difference_in_changes_between_members_as_percent_of_their_mean_size": 15.0}}}]}